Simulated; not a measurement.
{"material": "amorphous SiO₂/largely crystalline HfO₂ with an oxide layer of 50% Ca and 50% Sr", "family": "dipole layers between amorphous silica and largely crystalline hafnia", "design": {"dopant": "Sr", "codopant": "Ca", "share": 50}, "added_cations_1e14_per_cm2": {"Ca": 3.63, "Sr": 3.63}, "method": "Learned potentials made this structure. NEP89 quenched the two films, and PET-MAD relaxed them, and then, with every mass set to 25 u, melted the middle of the stack at 5000 K, held it at 3200 K for 4.5 ps, cooled it to 1400 K in 9 ps and then to 100 K, and relaxed it. r²SCAN at 500 eV (PAW, Γ point, dipole correction) then relaxed it for up to 12 steps, towards 0.12 eV/Å. Atoms tagged 0 stayed where the potentials put them, and those tagged 2 moved as one body. The undoped stacks' and crystalline oxides' values were calculated beforehand in the DFT code, with the same PAW files. A threshold shift is the vacuum step of a blank, which is the same stack with a layer of HfO₂, less this stack's.", "check_against_measurements": "This method missed its check: for six elements, differences between mean shifts were 0.32 V off, where 0.25 was allowed and predicting no change gives 0.44. That supports a large change's direction, and not its size. The other quantities are unchecked. No measured shift was compared for Ca. Measured with Sr alone, in other stacks: the most negative of five caps of unknown dose (Kirsch et al., Applied Physics Letters, 2008), whose shifts were 0.25 to 0.6 V in size (Sivasubramani et al., VLSI Symposium 2007).", "limits": "There is no silicon channel, gate metal or fixed charge, and the layer was put at the interface by hand. The potentials have no explicit long-range electrostatics. PET-MAD's energies favour large dipoles more than r²SCAN's do, so it probably exaggerates differences between layers. The slab's free faces can set its gap. The melt's height is fixed by an assumed volume for each oxide, which the added thickness mostly repeats.", "note": "This is one small glass. Its step scatters from glass to glass by 0.6 to 1.2 V, depending on the layer, so only the mean of many is a prediction. A state's shares are as the DFT code divides it among the atoms, and another division would give other shares.", "zero_of_the_shifts": "The blank only adds HfO₂ to HfO₂, which should shift nothing, yet its vacuum step lies 0.26 ± 0.05 V from that of the stack with no layer, for an unknown cause. So the zero of these shifts is unsure by about that much, and those from the blank were mostly more negative than the measured ones.", "threshold_shift_of_all_cells_V": {"mean": -1.178, "standard_error": 0.075, "cells": 127, "mean_from_the_stack_with_no_layer": -0.917}, "r2SCAN": {"vacuum_step_hafnia_less_silica_eV": -0.715, "slab_gap_eV": 4.1, "highest_filled_state_shares": {"Si": 0.0, "O": 0.95, "Hf": 0.03, "Ca": 0.01, "Sr": 0.01}, "lowest_empty_state_shares": {"Si": 0.0, "O": 0.4, "Hf": 0.58, "Ca": 0.0, "Sr": 0.01}, "threshold_shift_V": -0.681, "largest_force_left_eV_per_angstrom": 0.12, "dopants": {"Ca": {"effective_coordination_number": 4.4, "oxygen_bond_angstrom": 2.312, "share_of_its_oxygens_on_Si": 0.56, "share_of_its_oxygens_on_Hf": 0.5}, "Sr": {"effective_coordination_number": 6.36, "oxygen_bond_angstrom": 2.542, "share_of_its_oxygens_on_Si": 0.65, "share_of_its_oxygens_on_Hf": 0.46}}, "Si_O_Si_bridges": 43, "oxygens_on_one_Si": 12, "O_O_bonds": 0}, "structure_from_the_learned_potentials": {"cell_angstrom": [10.5, 10.5, 28.0], "elements": "Si O O Si O O O O O O O O O O Si O O O O Si O Si O Si O O O Si O O Si O Si Si O O O O O Si O O Si Si Si Si Si O O O O O O Si Si O O O Si Si Si Si O O O O O O Si Si O O O O Hf O O Hf Hf O O Hf O O O O O Hf Hf O O Hf Hf O O Hf O O O O O Hf O O O Hf Hf Hf O O Hf O O O Hf O O O O O O O O Hf O Hf Hf Hf Hf O O O O O O O O Hf Hf Hf Hf O O O Ca Ca O Sr O O Ca O O Ca Sr Sr Sr O O O", "tags": "1001111100110100100000001010110110011001000101000001100100111100111110012212212222211111122211212111212122211212122211221122112121112212122211111111111111111111", "positions_angstrom": [[5.838, 6.022, 9.522], [6.033, 1.217, 6.067], [3.886, 8.082, 8.383], [5.904, 1.529, 11.913], [1.589, 1.63, 11.526], [2.077, 5.768, 11.326], [10.072, 0.598, 9.723], [6.985, 5.036, 10.189], [4.447, 2.524, 7.794], [1.002, 2.716, 5.03], [4.254, 1.317, 11.542], [9.604, 1.642, 12.182], [8.086, 0.843, 7.753], [1.402, 7.903, 9.478], [3.244, 1.565, 8.323], [6.092, 9.52, 7.599], [8.548, 3.685, 14.023], [9.304, 9.105, 7.802], [6.905, 5.936, 5.796], [1.547, 9.244, 5.634], [5.449, 5.414, 8.046], [9.769, 4.477, 8.263], [0.288, 3.91, 7.163], [2.596, 6.413, 5.757], [6.636, 2.47, 10.766], [10.462, 9.365, 5.355], [8.001, 9.579, 9.927], [6.982, 0.121, 6.769], [3.447, 3.687, 11.761], [4.503, 5.815, 10.419], [2.14, 1.703, 5.645], [8.668, 3.908, 11.656], [3.632, 5.302, 11.696], [4.805, 9.402, 8.57], [7.857, 9.764, 5.701], [8.699, 3.42, 9.01], [10.143, 6.555, 11.734], [8.753, 5.523, 7.573], [1.642, 5.239, 5.159], [3.018, 2.311, 11.125], [5.622, 3.816, 5.894], [9.032, 7.354, 5.738], [8.516, 5.862, 6.009], [6.907, 7.802, 15.955], [4.952, 2.414, 6.243], [0.14, 0.762, 11.307], [9.152, 8.893, 6.166], [4.192, 6.049, 5.738], [2.104, 0.169, 5.093], [2.278, 7.878, 5.052], [9.487, 4.816, 5.148], [2.763, 2.381, 9.573], [0.058, 5.086, 9.6], [5.515, 5.344, 6.41], [2.284, 7.912, 8.134], [5.213, 9.527, 10.113], [2.138, 6.531, 7.312], [2.01, 1.713, 7.281], [8.89, 10.399, 8.838], [0.494, 5.269, 11.255], [9.725, 3.119, 12.966], [7.765, 3.608, 10.375], [3.814, 0.082, 8.161], [1.738, 9.137, 7.238], [0.471, 4.035, 12.306], [6.895, 6.432, 15.118], [6.573, 7.463, 9.56], [6.564, 0.05, 11.822], [6.645, 9.066, 10.783], [0.465, 4.179, 5.572], [3.65, 2.209, 5.296], [4.26, 5.803, 13.048], [7.397, 9.958, 22.903], [2.149, 2.947, 22.921], [8.711, 8.276, 18.874], [2.149, 9.952, 22.909], [4.592, 6.444, 22.97], [1.936, 4.599, 18.698], [6.021, 2.947, 21.429], [9.836, 2.951, 22.967], [7.396, 2.954, 22.897], [0.776, 9.952, 21.437], [9.838, 6.454, 22.961], [4.908, 1.457, 17.565], [8.646, 2.545, 18.816], [6.023, 10.117, 19.343], [1.189, 6.44, 19.31], [5.154, 1.961, 15.456], [8.069, 4.669, 18.897], [2.148, 6.454, 22.919], [4.592, 2.942, 22.965], [0.778, 2.954, 21.446], [4.962, 4.131, 18.158], [0.676, 3.058, 19.412], [10.161, 4.702, 21.151], [1.588, 8.313, 18.629], [2.185, 8.2, 20.957], [2.902, 8.516, 13.802], [3.243, 9.592, 18.807], [0.099, 2.536, 14.419], [7.433, 8.202, 20.952], [8.763, 2.939, 15.883], [10.16, 8.203, 21.145], [10.265, 8.317, 17.648], [2.188, 4.704, 20.964], [8.691, 8.202, 22.534], [3.441, 1.195, 22.542], [7.002, 1.188, 18.519], [1.647, 10.417, 15.532], [7.435, 4.71, 20.948], [10.312, 1.328, 18.734], [4.592, 9.944, 22.967], [8.51, 4.503, 16.957], [9.838, 9.952, 22.96], [8.688, 1.202, 22.531], [7.432, 1.203, 20.945], [4.603, 0.046, 14.998], [6.25, 5.606, 18.803], [10.16, 1.205, 21.147], [4.905, 1.195, 21.146], [0.614, 10.001, 19.408], [6.246, 2.984, 19.317], [4.91, 4.698, 21.154], [3.44, 8.194, 22.543], [3.428, 3.175, 19.082], [3.456, 1.058, 18.944], [8.688, 4.702, 22.534], [3.241, 9.111, 15.598], [6.022, 9.948, 21.435], [3.631, 5.6, 18.099], [7.818, 8.952, 15.242], [1.434, 3.945, 16.881], [2.185, 1.207, 20.957], [4.908, 8.196, 21.152], [7.191, 1.761, 16.345], [7.398, 6.453, 22.913], [10.047, 1.522, 16.705], [0.779, 6.453, 21.442], [6.027, 6.448, 21.44], [3.444, 4.695, 22.547], [1.49, 2.191, 15.965], [8.94, 6.369, 19.302], [5.202, 3.908, 16.198], [3.21, 2.321, 14.985], [9.864, 9.788, 15.977], [6.25, 9.512, 13.783], [8.644, 10.419, 18.476], [7.709, 5.91, 12.925], [6.918, 8.105, 12.043], [0.548, 9.878, 11.962], [1.636, 7.984, 11.791], [2.554, 7.847, 16.96], [5.928, 1.969, 13.472], [4.602, 5.866, 15.189], [4.954, 7.893, 18.452], [9.264, 7.362, 9.619], [2.555, 0.433, 13.374], [7.313, 7.875, 17.546], [1.847, 1.318, 17.846], [5.242, 8.122, 15.966]]}, "structure_after_r2SCAN": {"cell_angstrom": [10.5, 10.5, 28.0], "elements": "Si O O Si O O O O O O O O O O Si O O O O Si O Si O Si O O O Si O O Si O Si Si O O O O O Si O O Si Si Si Si Si O O O O O O Si Si O O O Si Si Si Si O O O O O O Si Si O O O O Hf O O Hf Hf O O Hf O O O O O Hf Hf O O Hf Hf O O Hf O O O O O Hf O O O Hf Hf Hf O O Hf O O O Hf O O O O O O O O Hf O Hf Hf Hf Hf O O O O O O O O Hf Hf Hf Hf O O O Ca Ca O Sr O O Ca O O Ca Sr Sr Sr O O O", "tags": "1001111100110100100000001010110110011001000101000001100100111100111110012212212222211111122211212111212122211212122211221122112121112212122211111111111111111111", "positions_angstrom": [[5.856, 6.012, 9.511], [6.033, 1.217, 6.067], [3.886, 8.082, 8.383], [5.941, 1.464, 11.801], [1.638, 1.543, 11.496], [2.095, 5.696, 11.275], [10.153, 0.543, 9.641], [6.986, 4.995, 10.154], [4.447, 2.524, 7.794], [1.002, 2.716, 5.03], [4.305, 1.292, 11.381], [9.586, 1.572, 12.008], [8.086, 0.843, 7.753], [1.401, 7.89, 9.47], [3.244, 1.565, 8.323], [6.092, 9.52, 7.599], [8.543, 3.519, 13.897], [9.304, 9.105, 7.802], [6.905, 5.936, 5.796], [1.547, 9.244, 5.634], [5.449, 5.414, 8.046], [9.769, 4.477, 8.263], [0.288, 3.91, 7.163], [2.596, 6.413, 5.757], [6.684, 2.38, 10.642], [10.462, 9.365, 5.355], [8.02, 9.585, 9.901], [6.982, 0.121, 6.769], [3.498, 3.648, 11.714], [4.529, 5.836, 10.422], [2.14, 1.703, 5.645], [8.689, 3.858, 11.562], [3.652, 5.264, 11.672], [4.805, 9.402, 8.57], [7.857, 9.764, 5.701], [8.708, 3.392, 8.946], [10.171, 6.482, 11.73], [8.753, 5.523, 7.573], [1.642, 5.239, 5.159], [3.035, 2.289, 11.081], [5.622, 3.816, 5.894], [9.032, 7.354, 5.738], [8.516, 5.862, 6.009], [6.922, 7.459, 15.764], [4.952, 2.414, 6.243], [0.189, 0.692, 11.234], [9.152, 8.893, 6.166], [4.192, 6.049, 5.738], [2.104, 0.169, 5.093], [2.278, 7.878, 5.052], [9.487, 4.816, 5.148], [2.719, 2.408, 9.54], [0.061, 5.076, 9.575], [5.515, 5.344, 6.41], [2.284, 7.912, 8.134], [5.226, 9.471, 10.107], [2.138, 6.531, 7.312], [2.01, 1.713, 7.281], [8.912, 10.396, 8.813], [0.512, 5.208, 11.216], [9.72, 3.02, 12.824], [7.769, 3.564, 10.296], [3.814, 0.082, 8.161], [1.738, 9.137, 7.238], [0.486, 3.938, 12.212], [6.758, 6.04, 15.061], [6.604, 7.446, 9.508], [6.58, -0.028, 11.784], [6.68, 9.009, 10.728], [0.465, 4.179, 5.572], [3.65, 2.209, 5.296], [4.259, 5.731, 13.039], [7.539, 9.59, 22.58], [2.291, 2.578, 22.597], [8.792, 7.946, 18.611], [2.291, 9.583, 22.585], [4.734, 6.075, 22.646], [2.02, 4.253, 18.389], [6.163, 2.579, 21.106], [9.978, 2.582, 22.643], [7.538, 2.586, 22.574], [0.918, 9.584, 21.114], [9.98, 6.086, 22.637], [5.005, 1.078, 17.312], [8.752, 2.218, 18.432], [6.146, 9.743, 19.032], [1.278, 6.084, 18.982], [5.19, 1.755, 15.255], [8.191, 4.368, 18.619], [2.291, 6.086, 22.596], [4.734, 2.573, 22.641], [0.92, 2.585, 21.122], [5.064, 3.907, 18.011], [0.767, 2.719, 19.098], [10.303, 4.333, 20.828], [1.636, 7.913, 18.204], [2.327, 7.831, 20.634], [3.01, 8.346, 13.593], [3.284, 9.262, 18.204], [0.094, 2.375, 14.228], [7.575, 7.833, 20.629], [8.828, 2.654, 15.688], [10.302, 7.835, 20.822], [10.319, 7.972, 17.319], [2.33, 4.336, 20.641], [8.833, 7.834, 22.211], [3.583, 0.826, 22.219], [7.09, 0.847, 18.198], [1.721, 10.184, 15.264], [7.577, 4.341, 20.625], [10.413, 0.971, 18.418], [4.734, 9.576, 22.644], [8.521, 4.264, 16.684], [9.98, 9.584, 22.637], [8.83, 0.834, 22.208], [7.574, 0.834, 20.622], [4.659, -0.149, 14.766], [6.349, 5.38, 18.692], [10.302, 0.837, 20.824], [5.047, 0.827, 20.822], [0.744, 9.634, 19.071], [6.379, 2.657, 19.004], [5.052, 4.33, 20.831], [3.583, 7.825, 22.219], [3.531, 2.848, 18.767], [3.509, 0.722, 18.619], [8.83, 4.333, 22.211], [3.3, 8.887, 15.412], [6.164, 9.579, 21.111], [3.709, 5.338, 17.844], [7.922, 8.475, 14.971], [1.484, 3.68, 16.578], [2.327, 0.838, 20.634], [5.05, 7.827, 20.828], [7.261, 1.429, 16.054], [7.54, 6.085, 22.59], [10.127, 1.17, 16.399], [0.921, 6.084, 21.119], [6.169, 6.08, 21.116], [3.586, 4.327, 22.224], [1.536, 1.917, 15.662], [9.09, 6.04, 19.006], [5.217, 3.643, 16.071], [3.254, 2.094, 14.699], [9.917, 9.457, 15.669], [6.322, 9.305, 13.696], [8.75, 10.083, 18.155], [7.68, 5.774, 12.904], [7.005, 8.015, 11.948], [0.549, 9.798, 11.898], [1.618, 7.885, 11.759], [2.538, 7.398, 16.502], [5.961, 1.965, 13.329], [4.408, 5.634, 15.205], [5.049, 7.611, 18.249], [9.271, 7.364, 9.663], [2.764, 0.173, 13.12], [7.367, 7.562, 17.335], [1.92, 1.053, 17.541], [5.312, 7.961, 15.775]]}, "run_times": ["melt and quench of 2 cells with the learned potential PET-MAD, 64 runs (160 atoms): 1,929 to 5,325 s each on 4 vCPUs (AMD EPYC, Intel Xeon).", "r²SCAN relaxation, 127 runs (160 atoms): 106 to 887 s each on 16 vCPUs (AMD EPYC, Intel Xeon).", "HSE06 single point, 4 runs (160 atoms): 398 to 723 s each on 16 vCPUs (AMD EPYC, Intel Xeon)."]}